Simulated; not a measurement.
{"formula": "ScPtBi", "space_group": "F-43m", "property": "surface energy and work function", "of": {"face": "(1 1 0)", "termination": "ScPtBi, with ScPtBi at 2.29 Å beneath it as cut"}, "method": {"name": "r²SCAN on a slab", "program": "dft", "known_error": "In our r²SCAN tests, work functions were 0.2 eV too low on average and up to 0.7 (37 faces of 16 crystals), and five elements' mean surface energies within 21% of measurement; compounds' are untested."}, "notes": ["The surface stress is rough: in our test on one face of a metal, it went from 0.8 to 1.9 N/m with the mesh and the thickness.", "The cut breaks 13.4 Sc–Bi (3.24 Å), 6.7 Pt–Bi (2.81 Å) and 6.7 Sc–Pt (2.81 Å) bonds per nm², for the two new faces together.", "The slab is bare and stoichiometric. A learned potential (PET-OMat) chose its cut and starting positions, from which r²SCAN relaxed it. A reconstruction may have been missed, and no other thickness was tried.", "The values leave out spin–orbit coupling."], "caution": "The crystal's structure or ground state is in some doubt; see the notes after the results.", "structure": {"cell": {"a": 6.487}, "sites": [["Sc", "4a", 0, 0, 0], ["Pt", "4c", 0.25, 0.25, 0.25], ["Bi", "4b", 0.5, 0.5, 0.5]], "relaxed_in": "r²SCAN", "starting_structure": "a calculated one, made by putting other elements into a structure from the Materials Project or the Crystallography Open Database and relaxing it with the learned potential PET-OMat", "slab": {"atoms": 21, "thickness_A": 16.1, "surface_cell": {"a": 4.59, "b": 6.49, "gamma": 90.0}}}, "values": {"surface_energy_J_per_m2": 1.13, "work_function_eV": 3.85, "tensile_surface_stress_averaged_over_directions_N_per_m": 1.4, "outer_atoms_move_out_from_slab_middle_A": {"Sc": -0.19, "Pt": -0.21, "Bi": 0.27}}, "ground_state": {"method": "r²SCAN", "program": "dft", "energy_above_hull_meV_per_atom": 0, "magnetic_order": "none"}, "notes_on_the_results": {"notes": ["The remaining notes are on the crystal's structure and ground state.", "The ground state's bands, in r²SCAN, touch or overlap only slightly, and that functional can close a real gap."]}, "run_times": {"this_property": ["The learned potential PET-OMat, first guess at the structure, which DFT may not use (3 atoms): 9 s on 4 vCPUs (AMD EPYC).", "The learned potential PET-OMat, screening and relaxations of candidate slabs, 3 runs (at most 112 atoms): from 25 s (1 face) to 1.9 min (8 faces) on 16 vCPUs (AMD EPYC), summing to 2.8 min.", "r²SCAN relaxation in a fixed cell, 3 runs (cell with vacuum): from 14 s (12 atoms, 64 k-points, 4 steps) to 54 s (30 atoms, 36 k-points, 5 steps) on 16 vCPUs (AMD EPYC), summing to 99 s.", "r²SCAN single point, 2 runs (cell with vacuum): 38 s (21 atoms, 108 k-points) and 44 s (30 atoms, 81 k-points) on 16 vCPUs (AMD EPYC).", "r²SCAN single point, 4 runs: from 68 s (12 atoms, 144 k-points, cell with vacuum) to 3.3 min (3 atoms, 3,132 k-points) on 4 vCPUs (Intel Xeon), summing to 8.4 min.", "Together these used 2.1 vCPU-hours.", "These runs were for 3 cuts of its faces together."]}}